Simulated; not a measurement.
{"formula": "Al3Ge", "space_group": "Pm-3m", "property": "electric field gradients and quadrupole couplings", "method": {"name": "r²SCAN", "program": "dft", "known_error": "In our tests on 74 crystals, 83 quadrupole couplings of various elements lay typically 10% from the measured ones, and within 25% four times in five, though small ones can be far off."}, "notes": ["The gradients are for atoms at rest. Vzz is the tensor's principal value of largest size. A coupling is the size of eQVzz/h, for the isotope's tabulated quadrupole moment Q (Stone, IAEA, INDC(NDS)-0833, 2021)."], "values": {"sites": {"Al": {"Vzz_1e21_V_per_m2": -0.95, "asymmetry": 0.0, "Vzz_axis": "along ⟨100⟩", "isotope": "27Al", "quadrupole_coupling_size_MHz": 3.37, "highest_NQR_line_MHz": 1.01}, "Ge": {"Vzz_1e21_V_per_m2": 0.0}}}, "structure": {"cell": {"a": 4.044}, "sites": [["Al", "3c", 0, 0.5, 0.5], ["Ge", "1a", 0, 0, 0]], "relaxed_in": "r²SCAN", "starting_structure": "a calculated one from the Alexandria database"}, "ground_state": {"method": "r²SCAN", "program": "dft", "energy_above_hull_meV_per_atom": 170, "magnetic_order": "none"}, "notes_on_the_results": {"notes": ["Among the atoms of Al, Vzz lies along 3 different directions.", "By Löwdin's projections, Al's p orbital along the axis of Vzz holds 0.68 electrons, and the two across it 0.62 each on average. These counts move charge from anions to cations, so they compare only between sites with like neighbours, and to about 0.03 electron. In our tests an imbalance of under 0.2 electron followed the gradient poorly.", "The remaining notes are on the crystal's structure and ground state.", "Another structure of this formula, one from the Materials Project in space group I4/mmm, lies 5 meV per atom below the crystal."]}, "run_times": {"this_property": ["r²SCAN single point with electric field gradients, 2 runs (4 atoms): 7 s (5,488 k-points) and 13 s (16,384 k-points) on 4 vCPUs (AMD EPYC).", "r²SCAN single point (4 atoms, 3,456 k-points): 7 s on 4 vCPUs (AMD EPYC).", "Together these used 1.8 vCPU-minutes."]}}